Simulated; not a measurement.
{"formula": "Ti4CuAu3", "space_group": "P4mm", "property": "magnetic ground state among collinear orders", "method": {"name": "r²SCAN", "program": "dft", "known_error": "On metals with no moment on V to Ni or in an f shell in our tests, it told rightly whether a magnet has a net moment or is an antiferromagnet in 4 of 7, gave moments to 7 of 18 that have no magnetic order, and made weak magnets' moments several times too large. Its competing phases and elements may have used any of our builds. Put on one zero, their energies agreed within 0.13 meV per atom in nine of ten, but about one magnetic run in fifty ended in another state."}, "notes": ["The values leave out spin–orbit coupling."], "values": {"magnetic_order": "none", "kind_of_order_is_decided_in_this_method": true, "net_moment_μB_per_formula_unit": 0.0}, "structure": {"cell": {"a": 4.63, "c": 6.047}, "sites": [["Ti", "1a", 0, 0, 0], ["Ti", "1b", 0.5, 0.5, 0.0077], ["Ti", "2c", 0.5, 0, 0.7306], ["Cu", "1a", 0, 0, 0.5021], ["Au", "1b", 0.5, 0.5, 0.5108], ["Au", "2c", 0.5, 0, 0.2405]], "relaxed_in": "r²SCAN", "starting_structure": "a calculated one from the Open Quantum Materials Database"}, "ground_state": {"method": "r²SCAN", "program": "dft", "energy_above_hull_meV_per_atom": 18}, "notes_on_the_results": {"notes": ["No lower state came from starting with parallel or opposed spins."]}}